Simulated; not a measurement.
{"material": "CuZn(110) on TaN(11−20) (ε-TaN structure)", "family": "metal films on conducting carbides and nitrides", "design": {"metal": "CuZn(110)", "substrate": "epsilon-TaN(11-20)"}, "interface": "CuZn(110) on TaN(11−20) (ε-TaN structure)", "metal_structure": "caesium chloride", "model": "A clean film on a clean face, at 0 K. It is strained to a common cell with at least six of its atoms to a layer, and never to a smaller one or a multiple of that, even where the two lattices match, so it usually meets the face at many different sites. The work of adhesion is the work to part them, or twice the metal's surface energy if that is less. The contact angle follows from it by the Young–Dupré equation.", "method": "r²SCAN+rVV10 with PAW at 450 eV, in the DFT code. The learned potential PET-MAD searched for the face's reconstruction and the film's placing, and DFT relaxed the lowest that it found, with the ceramic's lower half held and the film's outer layers rigid. There is no dipole correction. Each material's crystal and surface energy, and an insulator's band edges, were calculated once beforehand, and aren't among this design's timed runs.", "check_against_measurements": {"summary": "The work of adhesion was compared with published wetting, mostly read at second hand (Samsonov 1980, Xiao 1996, Nicholas 1998, Frage 2002, and others). Nearly all is of liquid drops, whose works were divided by 0.78, the median ratio of the liquids' measured tensions to the calculated surface energies. Only six pairs on these crystals were scored, too few for a verdict. Changes between Ag, Cu, Co and Ni on TiN were 0.89 J/m² off, against 1.68 for predicting none. The one change of substrate was 2.7 J/m² off, against a single doubtful angle for Co on ZrN, so the least change is supported only for a change of metal. On TiN and TiC, Ag, Cu, Co and Sn came out 0.5 to 1.2 J/m² too high. Pairs that reacted in the laboratory or were disputed were left out, though some are allowed here, such as Co on TiC. The angle was not scored, and the height is unchecked. Those six are all on the rock salt structure. Two that were found later, Cu on Mo₂C and Ag on Ti₂SnC, were missed by 0.1 and 0.2 J/m². The second was calculated to wet fully, so its value is just twice silver's surface energy. The other structures are unchecked, as are films of Sb, Bi and compounds.", "properties": {"work of adhesion": {"bar": "missed, with an error in a change of 1.30 J/m² where at most 0.45 was allowed, on 4 independent changes where 8 were needed", "least_change_taken_as_resolved": "1.5 J/m²"}}}, "known_limit": "The work to part is the strained film's, while the metal's surface energy is the unstrained one. The contact angle, the cap on the work of adhesion and any interface energy therefore mix the two, and may be biased where the strain changes the film's area by over 5%, as it does in this cell. The size of that bias wasn't calculated.", "warnings": ["The film is perfectly ordered, and none of its elements is let gather at a face. Its contact angle is only formal."], "work_of_adhesion_J_per_m2": 1.7, "work_to_part_J_per_m2": 1.7, "work_to_part_before_sides_relax_J_per_m2": 2.01, "work_to_part_by_PET_MAD_J_per_m2": 1.43, "given_back_as_sides_relax_J_per_m2": {"film": 0.2, "ceramic": 0.11}, "contact_angle_degrees": 87, "metal_surface_energy_J_per_m2": 1.61, "ceramic_surface_energy_mean_of_both_faces_J_per_m2": 2.79, "first_layer_above_highest_ceramic_atom_angstrom": 1.95, "first_layer_to_nearest_ceramic_atom": {"Cu–Ta": {"least_angstrom": 2.9, "mean_angstrom": 2.93, "film_atoms": 6, "film_atoms_near_the_least": 6, "near_means_within_angstrom": 0.35}, "Cu–N": {"least_angstrom": 2.01, "mean_angstrom": 2.02, "film_atoms": 6, "film_atoms_near_the_least": 6, "near_means_within_angstrom": 0.35}, "Zn–Ta": {"least_angstrom": 2.92, "mean_angstrom": 3.0, "film_atoms": 6, "film_atoms_near_the_least": 6, "near_means_within_angstrom": 0.35}, "Zn–N": {"least_angstrom": 2.09, "mean_angstrom": 2.49, "film_atoms": 6, "film_atoms_near_the_least": 3, "near_means_within_angstrom": 0.35}}, "in_the_top_angstrom_of_a_cell_of_the_bare_face": "3 N and 3 Ta", "area_angstrom2": 78.3, "film_principal_strains": [0.0599, 0.0308], "angle_as_laid_between_film_shortest_in_plane_bond_and_face_shortest_repeat_degrees": 34.5, "k_mesh": [3, 3, 1], "crystals": ["TaN is indexed in P-62m, with a = 5.189 Å, c = 2.904 Å, as DFT relaxed it. It started from the Crystallography Open Database's entry 2106407, which PET-MAD relaxed first.", "CuZn is indexed in Pm-3m, with a = 2.906 Å, as DFT relaxed it. It started from the Crystallography Open Database's entry 9008814, which PET-MAD relaxed first."], "structure_relaxed_by_PET_MAD": {"cell_angstrom": [[0.0, 8.713, 0.0], [-8.988, 0.0, 0.0], [0.0, 0.0, 28.177]], "elements": ["Ta", "Ta", "Ta", "Ta", "Ta", "Ta", "Ta", "Ta", "Ta", "N", "N", "N", "N", "N", "N", "N", "N", "N", "Ta", "Ta", "Ta", "Ta", "Ta", "Ta", "Ta", "Ta", "Ta", "N", "N", "N", "N", "N", "N", "N", "N", "N", "Ta", "Ta", "Ta", "Ta", "Ta", "Ta", "Ta", "Ta", "Ta", "N", "N", "N", "N", "N", "N", "N", "N", "N", "Ta", "Ta", "Ta", "Ta", "Ta", "Ta", "Ta", "Ta", "Ta", "N", "N", "N", "N", "N", "N", "N", "N", "N", "Zn", "Zn", "Zn", "Zn", "Zn", "Zn", "Cu", "Cu", "Cu", "Cu", "Cu", "Cu", "Zn", "Zn", "Zn", "Zn", "Zn", "Zn", "Cu", "Cu", "Cu", "Cu", "Cu", "Cu", "Zn", "Zn", "Zn", "Zn", "Zn", "Zn", "Cu", "Cu", "Cu", "Cu", "Cu", "Cu", "Zn", "Zn", "Zn", "Zn", "Zn", "Zn", "Cu", "Cu", "Cu", "Cu", "Cu", "Cu"], "positions_angstrom": [[-2.825, 1.452, 6.363], [-2.825, 4.356, 6.363], [-2.825, 7.26, 6.363], [-0.002, 0.0, 6.491], [-0.002, 2.905, 6.491], [-0.002, 5.809, 6.491], [-6.167, 1.452, 6.363], [-6.167, 4.356, 6.363], [-6.167, 7.26, 6.363], [-4.496, 8.713, 6.464], [-4.496, 2.904, 6.464], [-4.496, 5.808, 6.464], [-7.264, 8.712, 5.5], [-7.264, 2.904, 5.5], [-7.264, 5.808, 5.5], [-1.728, 0.0, 5.5], [-1.728, 2.904, 5.5], [-1.728, 5.809, 5.5], [-7.449, 1.452, 8.846], [-7.449, 4.356, 8.846], [-7.449, 7.26, 8.846], [-4.494, 8.713, 8.682], [-4.494, 2.904, 8.682], [-4.494, 5.808, 8.682], [-1.54, 1.452, 8.845], [-1.54, 4.356, 8.845], [-1.54, 7.26, 8.845], [-0.0, 8.712, 9.249], [-0.0, 2.904, 9.249], [-0.0, 5.808, 9.249], [-2.729, 0.0, 9.819], [-2.729, 2.904, 9.819], [-2.729, 5.808, 9.819], [-6.259, 0.0, 9.819], [-6.259, 2.904, 9.819], [-6.259, 5.808, 9.819], [-2.998, 1.452, 11.398], [-2.991, 4.357, 11.402], [-2.998, 7.262, 11.397], [-0.018, -0.001, 11.334], [-0.007, 2.905, 11.337], [-0.007, 5.807, 11.336], [-6.007, 1.453, 11.397], [-6.002, 4.357, 11.4], [-6.008, 7.262, 11.397], [-4.508, -0.001, 12.241], [-4.495, 2.905, 12.242], [-4.495, 5.805, 12.241], [-7.28, 0.001, 12.362], [-7.265, 2.908, 12.363], [-7.265, 5.805, 12.363], [-1.743, 0.0, 12.375], [-1.73, 2.903, 12.367], [-1.73, 5.806, 12.366], [-7.477, 1.458, 13.942], [-7.472, 4.358, 13.944], [-7.478, 7.256, 13.937], [-4.509, 1.457, 13.986], [-4.498, 4.358, 13.989], [-4.511, 7.257, 13.979], [-1.539, 1.458, 13.952], [-1.524, 4.358, 13.944], [-1.54, 7.255, 13.943], [-0.053, -0.003, 14.602], [0.014, 2.883, 14.596], [0.015, 5.831, 14.606], [-3.073, -0.004, 14.698], [-3.005, 2.891, 14.695], [-3.003, 5.824, 14.698], [-6.028, -0.003, 14.702], [-5.962, 2.889, 14.688], [-5.96, 5.824, 14.694], [-7.017, 8.706, 16.586], [-7.099, 13.058, 16.84], [-9.975, 8.719, 16.561], [-10.115, 13.084, 16.86], [-13.03, 8.716, 16.592], [-13.043, 13.06, 16.865], [-5.594, 11.04, 16.595], [-5.611, 6.409, 16.61], [-8.666, 11.068, 16.532], [-8.646, 6.413, 16.551], [-11.568, 11.004, 16.595], [-11.607, 6.457, 16.602], [-7.122, 10.524, 18.538], [-7.104, 6.226, 18.618], [-10.076, 10.512, 18.566], [-10.077, 6.241, 18.628], [-13.096, 10.513, 18.567], [-13.075, 6.238, 18.63], [-5.556, 8.3, 18.564], [-5.599, 12.633, 18.71], [-8.538, 8.307, 18.559], [-8.596, 12.634, 18.714], [-11.527, 8.317, 18.547], [-11.582, 12.614, 18.736], [-7.084, 8.699, 20.622], [-7.084, 13.056, 20.622], [-10.079, 8.699, 20.622], [-10.079, 13.056, 20.622], [-13.075, 8.699, 20.622], [-13.075, 13.056, 20.622], [-5.586, 10.877, 20.622], [-5.586, 6.521, 20.622], [-8.581, 10.877, 20.622], [-8.581, 6.521, 20.622], [-11.577, 10.877, 20.622], [-11.577, 6.521, 20.622], [-7.084, 10.877, 22.677], [-7.084, 6.521, 22.677], [-10.079, 10.877, 22.677], [-10.079, 6.521, 22.677], [-13.075, 10.877, 22.677], [-13.075, 6.521, 22.677], [-5.586, 8.699, 22.677], [-5.586, 13.056, 22.677], [-8.581, 8.699, 22.677], [-8.581, 13.056, 22.677], [-11.577, 8.699, 22.677], [-11.577, 13.056, 22.677]]}, "structure_relaxed_by_DFT": {"cell_angstrom": [[0.0, 8.713, 0.0], [-8.988, 0.0, 0.0], [0.0, 0.0, 28.177]], "elements": ["Ta", "Ta", "Ta", "Ta", "Ta", "Ta", "Ta", "Ta", "Ta", "N", "N", "N", "N", "N", "N", "N", "N", "N", "Ta", "Ta", "Ta", "Ta", "Ta", "Ta", "Ta", "Ta", "Ta", "N", "N", "N", "N", "N", "N", "N", "N", "N", "Ta", "Ta", "Ta", "Ta", "Ta", "Ta", "Ta", "Ta", "Ta", "N", "N", "N", "N", "N", "N", "N", "N", "N", "Ta", "Ta", "Ta", "Ta", "Ta", "Ta", "Ta", "Ta", "Ta", "N", "N", "N", "N", "N", "N", "N", "N", "N", "Zn", "Zn", "Zn", "Zn", "Zn", "Zn", "Cu", "Cu", "Cu", "Cu", "Cu", "Cu", "Zn", "Zn", "Zn", "Zn", "Zn", "Zn", "Cu", "Cu", "Cu", "Cu", "Cu", "Cu", "Zn", "Zn", "Zn", "Zn", "Zn", "Zn", "Cu", "Cu", "Cu", "Cu", "Cu", "Cu", "Zn", "Zn", "Zn", "Zn", "Zn", "Zn", "Cu", "Cu", "Cu", "Cu", "Cu", "Cu"], "positions_angstrom": [[-2.825, 1.452, 6.363], [-2.825, 4.356, 6.363], [-2.825, 7.26, 6.363], [-0.002, 0.0, 6.491], [-0.002, 2.905, 6.491], [-0.002, 5.809, 6.491], [-6.167, 1.452, 6.363], [-6.167, 4.356, 6.363], [-6.167, 7.26, 6.363], [-4.496, 8.713, 6.464], [-4.496, 2.904, 6.464], [-4.496, 5.808, 6.464], [-7.264, 8.712, 5.5], [-7.264, 2.904, 5.5], [-7.264, 5.808, 5.5], [-1.728, 0.0, 5.5], [-1.728, 2.904, 5.5], [-1.728, 5.809, 5.5], [-7.449, 1.452, 8.846], [-7.449, 4.356, 8.846], [-7.449, 7.26, 8.846], [-4.494, 8.713, 8.682], [-4.494, 2.904, 8.682], [-4.494, 5.808, 8.682], [-1.54, 1.452, 8.845], [-1.54, 4.356, 8.845], [-1.54, 7.26, 8.845], [-0.0, 8.712, 9.249], [-0.0, 2.904, 9.249], [-0.0, 5.808, 9.249], [-2.729, 0.0, 9.819], [-2.729, 2.904, 9.819], [-2.729, 5.808, 9.819], [-6.259, 0.0, 9.819], [-6.259, 2.904, 9.819], [-6.259, 5.808, 9.819], [-3.022, 1.451, 11.398], [-3.017, 4.356, 11.407], [-3.022, 7.26, 11.397], [-0.034, -0.001, 11.326], [-0.023, 2.904, 11.327], [-0.022, 5.807, 11.327], [-6.007, 1.451, 11.398], [-6.002, 4.356, 11.407], [-6.007, 7.26, 11.398], [-4.528, -0.002, 12.215], [-4.513, 2.903, 12.225], [-4.513, 5.807, 12.225], [-7.286, -0.002, 12.333], [-7.274, 2.909, 12.346], [-7.274, 5.802, 12.348], [-1.777, -0.001, 12.351], [-1.756, 2.907, 12.354], [-1.756, 5.804, 12.354], [-7.498, 1.454, 13.907], [-7.491, 4.356, 13.929], [-7.499, 7.254, 13.907], [-4.534, 1.454, 13.952], [-4.526, 4.356, 13.974], [-4.535, 7.256, 13.948], [-1.571, 1.455, 13.924], [-1.559, 4.356, 13.933], [-1.571, 7.255, 13.92], [-0.085, -0.002, 14.525], [-0.009, 2.885, 14.53], [-0.008, 5.828, 14.545], [-3.105, -0.003, 14.64], [-3.02, 2.89, 14.651], [-3.015, 5.826, 14.654], [-6.08, -0.003, 14.64], [-5.994, 2.888, 14.644], [-5.991, 5.825, 14.651], [-6.886, 8.672, 16.568], [-7.068, 13.047, 16.814], [-9.828, 8.717, 16.531], [-10.098, 13.082, 16.868], [-12.905, 8.702, 16.578], [-13.003, 13.042, 16.858], [-5.557, 11.059, 16.525], [-5.545, 6.359, 16.548], [-8.664, 11.109, 16.458], [-8.629, 6.371, 16.485], [-11.517, 11.024, 16.525], [-11.555, 6.425, 16.534], [-7.084, 10.537, 18.464], [-7.057, 6.242, 18.554], [-10.029, 10.524, 18.502], [-10.036, 6.269, 18.577], [-13.056, 10.526, 18.494], [-13.022, 6.266, 18.573], [-5.505, 8.326, 18.541], [-5.576, 12.651, 18.662], [-8.476, 8.326, 18.53], [-8.556, 12.649, 18.668], [-11.464, 8.347, 18.518], [-11.558, 12.611, 18.703], [-7.049, 8.694, 20.552], [-7.049, 13.05, 20.552], [-10.045, 8.694, 20.552], [-10.045, 13.05, 20.552], [-13.041, 8.694, 20.552], [-13.041, 13.05, 20.552], [-5.551, 10.872, 20.552], [-5.551, 6.516, 20.552], [-8.547, 10.872, 20.552], [-8.547, 6.516, 20.552], [-11.543, 10.872, 20.552], [-11.543, 6.516, 20.552], [-7.049, 10.872, 22.607], [-7.049, 6.516, 22.607], [-10.045, 10.872, 22.607], [-10.045, 6.516, 22.607], [-13.041, 10.872, 22.607], [-13.041, 6.516, 22.607], [-5.551, 8.694, 22.607], [-5.551, 13.05, 22.607], [-8.547, 8.694, 22.607], [-8.547, 13.05, 22.607], [-11.543, 8.694, 22.607], [-11.543, 13.05, 22.607]]}, "run_times": ["search of a film's placings with PET-MAD (120 atoms): 85 s on 16 vCPUs (AMD EPYC).", "r²SCAN+rVV10 relaxation of a slab, 5 runs (48 to 120 atoms): 68 to 364 s each on 16 vCPUs (AMD EPYC, Intel Xeon)."]}